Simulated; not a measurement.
{"subject": "Segregation of Mo in place of Si to the (131) twin boundary of TiSi2 (C54)", "series": ["Guests in place of Si at the (131) twin boundary of TiSi2 (C54), in which the guest changes", "Mo in place of Si at the grain boundaries of TiSi2 (C54), in which the boundary changes"], "method": "Plane-wave PAW r²SCAN, at a cutoff of 450 eV, with no spin–orbit coupling, zero-point energy or entropy. The periodic cell has 144 sites and one guest for every 0.73 nm² of the boundary, 8.3 Å from its images. Its size is fixed, and its second boundary, whose atoms are held, is 13.7 Å away. The learned potential PET-MAD proposed forms at the boundary from 75 starts. r²SCAN relaxed 6 of those forms, mostly the likeliest to be lowest. The perfect crystal, in a cell of 96 sites, was searched likewise. Throughout, the perfect crystal included, the guest replaces one Si atom. It may prefer another sort of site, which isn't compared here. A guest beside a vacancy wasn't tried, and a large one may lie lower there. Relaxations ran to 0.015 eV/Å, looser than the program's default, on 5 k-points with a Gaussian smearing of 0.25 eV. Each energy is a single point on 27 k-points, at a smearing of 0.15 eV, with a search for lower electronic states, extrapolated to no smearing. In those the program solves a few k-points and interpolates to the rest, which isn't its default, and the search's trials take a coarser mesh. The other cells' meshes are about as dense. The other methods are such single points on r²SCAN's lowest structures, scaled to their own volume of TiSi2: PBEsol (330 eV, lengths × 0.996) and RPBE (330 eV, lengths × 1.0114). Neighbours are an element's atoms up to 1.25 times as far as its nearest. A segregation energy is a form's energy less that of the guest's lowest form in the perfect crystal, so a negative one means that the boundary binds it. Whether the guest would dissolve or precipitate isn't tested.", "known_errors": "In our tests on 6 cases in conducting compounds, twice the area moved the lowest segregation energy by 0.03 eV on average (3% of the mean size, and at most 0.05 eV), and the change in the work of separation by 0.02 eV on average (2% of the mean size, and at most 0.03 eV). Harder searches on other potentials found a form over 0.05 eV lower, in the bulk or at the boundary, in 1 of 20 random cases, and on the faces in 1 of 20. The wider cells were of NiAl, RuAl and TiN, the searches were in those, ZrN and TaN, and neither had a silicide or an antisite.", "lab_check": "Too few measurements could be compared to pass or fail our segregation energies in conducting compounds. Against the only one, a loosely measured free energy in NiAl, r²SCAN bound the guest too strongly, by 438% of the measured size.", "clean_boundary": {"method": "r²SCAN", "crystal": "C54", "disorientation_deg": 66.71, "energy_J_m2": 0.543, "excess_volume_A": -0.03, "work_of_separation_J_m2": 3.09, "roomiest_hole_radius_A": 1.89, "roomiest_hole_radius_in_the_bulk_A": 1.74, "repeat_in_coincidence_cells": 1, "found_by": "A search of 1,175 trials on interatomic potentials, ranked by the learned PET-MAD, varied the grains' slide, the boundary's number of atoms and its repeat, at the crystal's composition. r²SCAN relaxed the lowest candidates, and this is the lowest of those that ended soundly, or the simplest that ties with it."}, "in_the_perfect_crystal": [{"form": "in place of Si", "r²SCAN": {"site_without_the_guest": {"neighbours": "5 Si at a mean 2.66 Å and 5 Ti at a mean 2.67 Å", "Voronoi_volume_A3": 13.9}, "guest_to_neighbours_A": {"Ti": [2.56, 2.57, 2.62, 2.86, 2.86], "Si": [2.61, 2.61, 2.67, 2.67, 2.79, 2.98, 2.98]}, "guest_Voronoi_volume_A3": 14.0, "largest_move_of_the_host_A": 0.13, "guest_Bader_charge_e": -0.16}}], "at_the_boundary": [{"form": "in place of Si, 0.4 Å from the plane", "such_places_per_nm2": 2.74, "r²SCAN": {"site_without_the_guest": {"neighbours": "6 Si at a mean 2.68 Å and 4 Ti at a mean 2.67 Å", "Voronoi_volume_A3": 14.1}, "guest_off_that_site_A": 1.02, "guest_to_neighbours_A": {"Si": [2.41, 2.48, 2.51, 2.55, 2.58, 2.89, 2.97], "Ti": [2.71, 2.94, 2.97, 3.28]}, "guest_Voronoi_volume_A3": 14.8, "largest_move_of_the_host_A": 0.55, "guest_Bader_charge_e": -0.02, "segregation_energy_eV": -1.08}}, {"form": "in place of Si, 0.9 Å from the plane (the roomiest site)", "such_places_per_nm2": 2.74, "r²SCAN": {"site_without_the_guest": {"neighbours": "5 Si at a mean 2.64 Å and 4 Ti at a mean 2.63 Å", "Voronoi_volume_A3": 14.2}, "guest_off_that_site_A": 0.57, "guest_to_neighbours_A": {"Si": [2.45, 2.56, 2.56, 2.57, 2.64, 2.8, 2.84], "Ti": [2.57, 2.59, 2.97, 3.0]}, "guest_Voronoi_volume_A3": 13.9, "largest_move_of_the_host_A": 0.52, "guest_Bader_charge_e": -0.12, "segregation_energy_eV": -0.74}}, {"form": "in place of Si, 1.4 Å from the plane", "such_places_per_nm2": 2.74, "r²SCAN": {"site_without_the_guest": {"neighbours": "6 Si at a mean 2.67 Å and 4 Ti at a mean 2.64 Å", "Voronoi_volume_A3": 13.8}, "guest_off_that_site_A": 0.48, "guest_to_neighbours_A": {"Si": [2.47, 2.5, 2.54, 2.72, 2.78, 2.79, 2.83], "Ti": [2.63, 2.74, 2.78, 3.03]}, "guest_Voronoi_volume_A3": 14.2, "largest_move_of_the_host_A": 0.41, "guest_Bader_charge_e": -0.02, "segregation_energy_eV": -0.62}}, {"form": "in place of Si, 0.4 Å from the plane", "such_places_per_nm2": 2.74, "r²SCAN": {"site_without_the_guest": {"neighbours": "5 Si at a mean 2.80 Å and 6 Ti at a mean 2.63 Å", "Voronoi_volume_A3": 14.1}, "guest_off_that_site_A": 0.34, "guest_to_neighbours_A": {"Ti": [2.54, 2.65, 2.67, 2.73, 2.75, 2.94], "Si": [2.61, 2.62, 2.74, 2.78, 2.82, 3.14, 3.15, 3.25]}, "guest_Voronoi_volume_A3": 14.3, "largest_move_of_the_host_A": 0.21, "guest_Bader_charge_e": -0.23, "segregation_energy_eV": -0.6}}, {"form": "in place of Si, 1.9 Å from the plane (the tightest site)", "such_places_per_nm2": 2.74, "r²SCAN": {"site_without_the_guest": {"neighbours": "6 Si at a mean 2.69 Å and 5 Ti at a mean 2.66 Å", "Voronoi_volume_A3": 13.6}, "guest_to_neighbours_A": {"Si": [2.52, 2.6, 2.6, 2.68, 2.76, 2.82], "Ti": [2.54, 2.56, 2.61, 2.84, 2.91]}, "guest_Voronoi_volume_A3": 13.8, "largest_move_of_the_host_A": 0.18, "guest_Bader_charge_e": -0.24, "segregation_energy_eV": -0.53}}, {"form": "in place of Si, 3.2 Å from the plane", "such_places_per_nm2": 2.74, "r²SCAN": {"site_without_the_guest": {"neighbours": "5 Si at a mean 2.63 Å and 5 Ti at a mean 2.66 Å", "Voronoi_volume_A3": 13.7}, "guest_to_neighbours_A": {"Ti": [2.57, 2.59, 2.61, 2.86, 2.88], "Si": [2.6, 2.6, 2.65, 2.66, 2.66, 2.92, 3.03]}, "guest_Voronoi_volume_A3": 13.8, "largest_move_of_the_host_A": 0.18, "guest_Bader_charge_e": -0.16, "segregation_energy_eV": -0.26}}], "lowest_form": {"segregation_energy_eV": {"r²SCAN": -1.08, "PBEsol": -0.99, "RPBE": -0.97}, "agreement": "The methods agree on the sign. In r²SCAN, PBEsol and RPBE the boundary binds the guest. They span 0.11 eV, or 10% of the largest."}, "cohesion": {"method": "The cell is parted at the weakest cut that was found for the clean boundary (others may be as weak) by 13 Å of vacuum, with a dipole correction, and relaxed. The change in the work of separation is the guest's energy on the faces less that in its lowest form at the boundary (Rice and Wang's measure), so a positive one strengthens it and a negative one embrittles it. This is ideal brittle parting, with no plasticity, and it matters only as far as the guest gathers there. r²SCAN relaxed 6 of the potential's forms on the faces.", "lab_check": "Too few measurements could be compared to pass or fail our changes to cohesion in conducting compounds. r²SCAN had the right sign for 0 of 2 guests that mechanical tests find to strengthen NiAl's boundaries, or for 2 of 2 with the guest left where the cut finds it. No other compound was checked.", "with_the_guest_in_its_lowest_form_on_or_just_under_either_face": {"form": "in place of Si, 0.5 Å beneath the outermost plane of a face that ends in Si and Ti, though open to the vacuum", "r²SCAN": {"site_without_the_guest": {"neighbours": "5 Si at a mean 2.76 Å and 4 Ti at a mean 2.64 Å"}, "guest_off_that_site_A": 0.36, "guest_to_neighbours_A": {"Si": [2.44, 2.66, 2.67, 2.84, 2.88, 2.93], "Ti": [2.55, 2.7, 2.82, 2.95]}, "largest_move_of_the_host_A": 0.26, "guest_Bader_charge_e": -0.02, "change_in_work_function_eV": -0.01, "segregation_energy_eV": -0.92}, "change_in_work_of_separation_eV_per_guest": {"r²SCAN": 0.16, "PBEsol": 0.14, "RPBE": 0.14}, "at_this_coverage": {"r²SCAN": {"J_m2": 0.04, "percent_of_the_clean_work": 1.1}}, "agreement": "The methods agree on the sign. In r²SCAN, PBEsol and RPBE it raises the work of separation of the boundary. They span 0.02 eV, or 12% of the largest."}, "with_the_guest_left_where_that_cut_finds_it": {"form": "in place of Si, 0.4 Å beneath the outermost plane of a face that ends in Si and Ti, though open to the vacuum", "r²SCAN": {"site_without_the_guest": {"neighbours": "4 Si at a mean 2.57 Å and 3 Ti at a mean 2.70 Å"}, "guest_off_that_site_A": 0.69, "guest_to_neighbours_A": {"Si": [2.39, 2.45, 2.57, 2.59, 2.7], "Ti": [2.66, 2.9, 3.03]}, "largest_move_of_the_host_A": 0.58, "guest_Bader_charge_e": -0.02, "change_in_work_function_eV": 0.04, "segregation_energy_eV": -0.83}, "change_in_work_of_separation_eV_per_guest": {"r²SCAN": 0.25, "PBEsol": 0.29, "RPBE": 0.25}, "at_this_coverage": {"r²SCAN": {"J_m2": 0.05, "percent_of_the_clean_work": 1.8}}, "agreement": "The methods agree on the sign. In r²SCAN, PBEsol and RPBE it raises the work of this parting, which isn't the easiest. They span 0.04 eV, or 14% of the largest."}}, "structure": {"about": "The lowest form at the boundary, relaxed in r²SCAN, in Å, from the guest outwards. The boundary is normal to z.", "cell": [[6.264, 7.484, 0.0], [-3.506, 7.484, 0.0], [0.0, 0.0, 27.433]], "atoms": "Mo 0.00 0.00 0.00; Si -2.19 0.61 0.79; Si -1.60 -0.40 -1.86; Si -0.57 -2.30 0.82; Si 0.98 -0.66 -2.26; Si 0.77 -0.67 2.37; Ti 1.95 -1.88 0.01; Si 2.78 0.42 0.67; Ti -0.16 1.78 -2.34; Si -0.68 2.89 -0.07; Ti -0.50 1.74 2.36; Ti -0.40 -2.78 -1.70; Ti 1.81 2.79 0.68; Ti -2.97 -1.69 0.02; Ti -1.72 -1.08 2.83; Si 2.29 2.30 -1.80; Si 3.36 -0.40 -1.72; Si 1.96 1.38 2.99; Si -2.58 2.38 -1.79; Si 2.07 -3.11 -2.37; Ti 3.16 -1.16 2.90; Si 1.82 -3.29 2.39; Si -2.97 1.41 3.01; Ti 2.21 0.71 -3.97; Si -1.52 -1.76 -3.98; Si -4.03 -0.66 -2.16; Si -0.25 0.30 -4.62; Ti 0.39 -4.60 0.67; Si -0.63 -3.59 2.91; Si -2.07 -4.19 -0.08; Si -0.47 0.21 4.66; Ti -2.69 0.71 -3.92; Si -4.19 -0.69 2.27; Si -2.84 -3.11 -2.34; Si 0.76 3.88 2.88; Ti 0.96 4.64 -1.68; Si -3.07 -3.24 2.35; Ti 0.92 -2.16 -4.59; Ti 0.70 -2.26 4.62; Si 1.03 3.19 -4.06; Si 0.87 5.26 0.79; Si 3.38 -1.79 -4.00; Si 1.97 -0.12 5.19; Si -1.43 2.83 -4.58; Si -1.63 2.76 4.63; Ti 0.81 2.36 5.21; Si -0.36 -4.27 -4.05; Si -2.91 -0.12 5.15; Si -1.74 -2.63 5.21; Ti -1.54 -5.64 -2.28; Si 3.25 2.76 4.61; Si 3.47 2.84 -4.56; Si 4.40 0.22 4.66; Ti -1.92 -5.73 2.27; Si 4.65 0.31 -4.59; Si 1.01 1.70 -6.26; Si 2.18 -0.82 -6.32; Si -0.92 -6.78 0.03; Si -2.70 -0.82 -6.32; Si -0.26 -1.17 -6.83; Si -0.45 -1.24 6.86; Ti -1.43 1.30 -6.86; Si -0.37 4.84 5.23; Ti -1.63 1.23 6.91; Ti 2.07 5.22 4.62; Ti -1.53 -3.31 -6.30; Ti -0.58 -5.13 5.21; Ti 2.30 5.31 -4.60; Ti -0.16 4.18 -6.29; Si 0.82 0.84 7.52; Ti 3.26 1.24 6.91; Ti 3.46 1.31 -6.84; Si 0.91 -3.71 -6.90; Ti 2.00 -1.64 7.49; Si 0.71 -3.78 6.95; Si 2.09 3.71 6.94; Ti -2.89 -1.63 7.47; Si -0.34 3.36 7.45; Si 2.29 3.78 -6.89; Si -0.36 -5.79 -6.26; Si -4.07 0.84 7.52; Ti 0.98 0.17 -8.58; Si -1.72 -4.11 7.45; Si -0.17 2.65 -8.61; Si 2.16 -2.31 -8.54; Si -2.72 -2.31 -8.54; Si -1.46 -0.22 -9.14; Si 0.93 6.25 6.85; Si -1.59 -0.28 9.20; Si 1.12 6.32 -6.81; Ti -3.90 0.18 -8.57; Ti -0.28 -2.70 -9.11; Ti -0.43 -2.76 9.16; Si 2.27 2.31 -9.09; Si 2.11 2.24 9.17; Si -2.61 2.31 -9.09; Si 0.87 -0.63 9.69; Si 3.43 -0.22 -9.13; Si 3.30 -0.28 9.20; Si -2.78 2.24 9.17; Ti -0.33 1.86 9.79; Si -1.55 -4.84 -8.60; Ti 1.10 4.79 -9.11; Ti 0.95 4.72 9.17; Si 2.01 -3.15 9.76; Si -4.01 -0.63 9.70; Si -2.88 -3.15 9.76; Si -0.21 1.15 -10.81; Si 0.99 -1.38 -10.87; Ti -1.71 -5.62 9.79; Ti -1.37 3.64 -10.87; Si -1.45 -1.72 -11.36; Si -3.89 -1.38 -10.87; Ti 2.23 0.76 -11.47; Si -1.59 -1.84 11.46; Ti 2.08 0.69 11.54; Ti -2.65 0.76 -11.47; Si -0.37 0.22 11.81; Ti -2.75 -3.84 -10.87; Ti -2.81 0.69 11.54; Si 1.06 3.21 -11.42; Si 3.44 -1.72 -11.36; Si 0.97 3.15 11.59; Si 3.30 -1.84 11.46; Si -0.32 -4.27 -11.42; Ti 0.87 -2.16 12.00; Si -1.50 2.95 11.92; Si -0.40 -4.33 11.59; Si -1.59 -6.33 -10.81; Si 4.51 0.22 11.81; Si 3.39 2.95 11.92; Ti -0.17 -0.35 -13.13; Si 0.91 -2.83 -12.96; Ti 2.25 5.33 12.00; Si -1.33 2.04 -13.16; Si 3.55 2.04 -13.16; Si 1.06 1.84 -13.64; Si 2.31 -0.87 -13.68; Si -2.58 -0.87 -13.68; Si 2.29 4.66 -12.96; Ti -1.51 -3.25 -13.67; Ti -0.14 4.23 -13.67; Si -0.32 -5.64 -13.64; Ti 1.21 7.14 -13.13"}, "run_times": ["relaxations with the learned potential PET-MAD, which propose the guest's sites, 3 runs (96 to 144 atoms): 216 to 489 s each on 16 vCPUs (AMD EPYC).", "r²SCAN relaxation, 21 runs (96 to 144 atoms): 79 to 1,284 s each on 8 vCPUs (AMD EPYC, AMD EPYC 9755, Intel Xeon).", "r²SCAN single point, with a search for lower electronic states, in the DFT code, 2 runs (96 atoms): 330 to 421 s each on 8 vCPUs (AMD EPYC).", "PBEsol stresses of the perfect crystal, for its lattice, in the DFT code (6 atoms): 76 s on 16 vCPUs (AMD EPYC).", "PBEsol single point, with a search for lower electronic states, in the DFT code, 2 runs (96 atoms): 173 s each on 8 vCPUs (AMD EPYC).", "RPBE stresses of the perfect crystal, for its lattice, in the DFT code (6 atoms): 59 s on 16 vCPUs (AMD EPYC).", "RPBE single point, with a search for lower electronic states, in the DFT code, 2 runs (96 atoms): 154 to 223 s each on 8 vCPUs (AMD EPYC).", "r²SCAN single point, with a search for lower electronic states, in the DFT code, 11 runs (144 atoms): 421 to 1,561 s each on 16 vCPUs (AMD EPYC, AMD EPYC 9755, Intel Xeon).", "PBEsol single point, with a search for lower electronic states, in the DFT code (144 atoms): 17 s on one H100.", "PBEsol single point, with a search for lower electronic states, in the DFT code, 4 runs (144 atoms): 244 to 359 s each on 16 vCPUs (AMD EPYC 9755, Intel Xeon).", "RPBE single point, with a search for lower electronic states, in the DFT code (144 atoms): 18 s on one H100.", "RPBE single point, with a search for lower electronic states, in the DFT code, 4 runs (144 atoms): 181 to 454 s each on 16 vCPUs (AMD EPYC, Intel Xeon)."]}